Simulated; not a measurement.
{"formula": "Sc3ZrFe", "space_group": "Pnma", "property": "Bader charges", "method": {"name": "r²SCAN, with Bader's analysis of the density", "program": "our DFT code", "known_error": "In our tests on over 100 crystals, our DFT code's and VASP's mean charges of an element differed by 0.01 e in the median, and by about 0.3 e at most, in perchlorates, where our DFT code's match a calculation with all the electrons."}, "notes": ["Sites are numbered by element in the order of the structure's list, and are given only where an element's atoms differ by 0.05 e or more.", "A Bader charge is not an oxidation state: in a salt it's usually smaller, and in an alloy it also counts how the atoms share the space.", "Our own script averages the atoms' charges, and gives any maximum of the density on a bond between two like atoms of a non-metal or metalloid to those atoms.", "Electrons between the atoms, as in an electride, count as an atom's unless the density has a maximum there.", "The remaining notes are on the crystal's structure and ground state.", "r²SCAN puts the magnetic metals Cr, Fe and Co too low in energy beside many of their compounds, so one that has been made can seem unstable, most of all where that element is among its competing phases.", "r²SCAN can give a metal moments that are too large, or that the real one lacks, and can choose the wrong order."], "values": {"mean_charges_e": {"Sc": 1.04, "Zr": -0.27, "Fe": -2.84}, "charges_of_unlike_sites_e": {"Sc1": 1.07, "Sc2": 1.02}, "mean_basin_volumes_Å3": {"Sc": 15.1, "Zr": 27.8, "Fe": 31.7}}, "structure": {"cell": {"a": 5.762, "b": 9.071, "c": 8.026}, "sites": [["Sc", "4c", 0.2086, 0.25, 0.0388], ["Sc", "8d", 0.1191, 0.0297, 0.3345], ["Zr", "4c", 0.2321, 0.25, 0.6379], ["Fe", "4a", 0, 0, 0]], "relaxed_in": "r²SCAN", "starting_structure": "a calculated one from the Alexandria database"}, "ground_state": {"method": "r²SCAN", "program": "our DFT code", "energy_above_hull_meV_per_atom": 169, "magnetic_order": "antiferromagnetic"}, "run_times": {"this_property": ["Our DFT code, r²SCAN single point with Bader charges (20 atoms, 210 k-points, spin-polarised): 3.1 min on 16 vCPUs (Intel Xeon)."]}}